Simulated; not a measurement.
{"material": "I4/mmm TiAl₃(001) on Fm-3m Ag(100)", "family": "joints between two conductors", "design": {"substrate": "Ag", "film": "TiAl3", "fit": 1}, "method": "One abrupt interface between two stoichiometric slabs in vacuum, at 0 K, with the film strained to the substrate. Each crystal was relaxed beforehand in r²SCAN+rVV10 in VASP. The learned potential PET-MAD ranked its faces and endings, and with D3 chose the arrangement, and but for a ferromagnet set the film's thinning and inner displacements and each slab's far face, which DFT holds as they are. r²SCAN+rVV10 in our DFT code (PAW, 480 eV, dipole correction) relaxed up to 6 Å on each side of the interface, and the same atoms of each slab alone, for up to three pairs of endings. The values are those of the pair with the highest work of separation less what its two cuts cost in the potential.", "check_against_measurements": {"summary": "The works were compared with published values for 30 pairs. The 6 pairs of solid elements, whose values rest on estimated surface energies, were 0.27 J/m² off (root mean square), but the 24 of a metal on a carbide, nitride or boride, mostly measured as liquid drops and then raised by 28% (the median by which the solid metals' calculated surface energies exceed their liquids' measured surface tensions), were 1.3 J/m² too high on average, and their differences hardly beat predicting none (1.15 against 1.26 J/m²). The work functions of 41 faces, nearly all of elements, were 0.31 eV off, and 0.11 eV too low on average. Works between other compounds, and the distance, are unchecked. About a fifth of the library was added after this comparison: most of its magnets, ordered alloys and semimetals, every crystal of over 24 atoms, and those with Pr, Nd or a noble gas.", "properties": {"work of separation": {"bar": "missed, with an error in a change of 1.18 J/m², against a bar of 0.45 and 1.44 for predicting no change", "least_change_taken_as_resolved": "1.45 J/m²"}, "contact potential": {"bar": "missed, with an error in a change of 0.41 eV, against a bar of 0.30 and 0.82 for predicting no change", "least_change_taken_as_resolved": "0.45 eV"}}}, "known_limit": "Where a line on other endings gives only their values, their warnings weren't printed. Such an ending may have a field, charge in its bands, next to no gap or rearranged atoms, as about half of those in a test of junctions did.", "warnings": ["Nothing tests whether the two crystals would react, or whether this interface could be grown. Other faces, endings or oxygen contents can give very different values."], "substrate": {"formula": "Ag", "space_group": "Fm-3m", "lattice_lengths_A": [4.083, 4.083, 4.083], "face": "(100)", "cells_in_the_ending": 1, "outer_planes_before_relaxing": "Ag, Ag at 2.0 Å", "bare_work_function_eV": 4.32}, "film": {"formula": "TiAl3", "space_group": "I4/mmm", "lattice_lengths_A": [3.816, 3.816, 8.548], "face": "(001)", "cells_in_the_ending": 1, "outer_planes_before_relaxing": "TiAl, Al₂ at 2.1 Å", "bare_work_function_eV": 4.31}, "fit": "5 cells of TiAl₃(001) on 9 of Ag(100), with [2-10] along [011], in 75.0 Å² and 114 atoms; the film is strained by +1.5% and +1.5% in the plane and −0.6% along its normal", "values": {"work_of_separation_J_per_m2": 2.62, "shortest_distance_across_A": 2.63, "contact_potential_eV": -0.01}, "standard_errors": {"work_of_separation_J_per_m2": 0.08, "contact_potential_eV": 0.01, "shortest_distance_across_A": 0.03}, "definitions": {"work_of_separation_J_per_m2": "The energy to part the interface into two relaxed slabs, with the film still strained.", "shortest_distance_across_A": "The shortest distance between an atom of the substrate and one of the film.", "contact_potential_eV": "The film's work function less the substrate's, on the bare faces that join.", "standard_errors": "Rough allowances for tied endings, a field in a slab or charge in r²SCAN's bands. They aren't statistical, and leave out the method's own error."}, "search": ["the learned potential PET-MAD, with D3's dispersion, relaxed 32 placings of 2 pairs of endings, and has a work of separation of 2.65 J/m² for this one", "TiAl₃ ends, before relaxing and in one cell of its face, in TiAl, Al₂ at 2.1 Å"], "other_endings": ["in the same DFT with TiAl₃ ending in Al₂, TiAl at 2.1 Å, which ranks 0.18 J/m² behind: contact potential −0.04 eV and work of separation 2.46 J/m²", "another pair of endings ties with the first, in this ranking or in the potential's alone, so its values could have come first"], "bonding": "shortest distance across 2.63 Å (Al–Ag, the film's atom first); contacts within 1.17 times their covalent radii and 0.7 Å of both atoms' shortest: Al–Ag 18.7 per nm² at 2.63–3.01 Å, Ti–Ag 24.0 per nm² at 2.68–3.33 Å", "structure": {"cell_A": [[8.661, 0.0, 0.0], [0.0, 8.661, 0.0], [0.0, 0.0, 36.0]], "symbols": "Ag Ag Ag Ag Ag Ag Ag Ag Ag Ag Ag Ag Ag Ag Ag Ag Ag Ag Ag Ag Ag Ag Ag Ag Ag Ag Ag Ag Ag Ag Ag Ag Ag Ag Ag Ag Ag Ag Ag Ag Ag Ag Ag Ag Ag Ag Ag Ag Ag Ag Ag Ag Ag Ag Al Al Ti Al Al Al Ti Al Al Al Ti Al Al Al Ti Al Al Al Ti Al Al Al Ti Al Al Al Ti Al Al Al Ti Al Al Al Ti Al Al Al Ti Al Al Al Ti Al Al Al Ti Al Al Al Ti Al Al Al Ti Al Al Al Ti Al", "substrate_atoms": 54, "positions_from_the_learned_potential_A": [[1.44, 1.45, 6.52], [8.66, 8.66, 8.52], [1.44, 1.45, 10.57], [0.01, 0.0, 12.69], [1.61, 1.31, 14.73], [0.01, 8.65, 16.79], [1.44, 4.33, 6.52], [8.66, 2.89, 8.52], [1.44, 4.33, 10.57], [0.03, 2.86, 12.58], [1.41, 4.2, 14.58], [0.56, 2.89, 16.88], [1.44, 7.22, 6.52], [8.66, 5.77, 8.52], [1.44, 7.22, 10.57], [8.63, 5.8, 12.59], [1.28, 7.04, 14.76], [8.13, 5.73, 16.87], [4.33, 1.45, 6.52], [2.89, 8.66, 8.52], [4.33, 1.45, 10.57], [2.85, 8.64, 12.57], [4.48, 1.41, 14.53], [2.84, 8.13, 16.79], [4.33, 4.33, 6.52], [2.89, 2.89, 8.52], [4.33, 4.33, 10.57], [2.94, 2.86, 12.63], [4.32, 4.33, 14.84], [3.45, 2.29, 16.86], [4.33, 7.22, 6.52], [2.89, 5.77, 8.52], [4.33, 7.22, 10.57], [2.84, 5.73, 12.63], [4.2, 7.26, 14.53], [2.44, 5.28, 16.85], [7.21, 1.45, 6.52], [5.77, 8.66, 8.52], [7.22, 1.45, 10.57], [5.82, 0.02, 12.57], [7.4, 1.62, 14.76], [5.84, 0.5, 16.78], [7.21, 4.33, 6.52], [5.77, 2.89, 8.52], [7.22, 4.33, 10.57], [5.82, 2.93, 12.62], [7.23, 4.46, 14.57], [6.23, 3.35, 16.85], [7.21, 7.22, 6.52], [5.77, 5.77, 8.52], [7.22, 7.22, 10.57], [5.72, 5.8, 12.62], [7.07, 7.34, 14.73], [5.25, 6.32, 16.84], [2.61, 7.78, 29.48], [0.01, 8.64, 29.48], [0.88, 6.91, 27.47], [1.74, 0.85, 27.4], [0.01, 8.64, 25.33], [2.61, 7.78, 25.33], [1.74, 0.85, 23.23], [0.88, 6.92, 23.21], [2.61, 7.8, 21.09], [0.01, 8.64, 21.06], [2.58, 3.52, 19.08], [1.72, 0.93, 18.84], [4.34, 4.31, 29.48], [1.74, 5.18, 29.48], [2.61, 3.45, 27.47], [3.48, 6.04, 27.4], [1.75, 5.18, 25.33], [4.34, 4.31, 25.33], [3.48, 6.05, 23.24], [2.61, 3.44, 23.23], [4.34, 4.32, 21.15], [1.74, 5.19, 21.13], [4.35, 8.65, 19.03], [3.55, 6.07, 19.09], [7.81, 6.05, 29.48], [5.21, 6.91, 29.48], [6.08, 5.18, 27.47], [6.94, 7.78, 27.4], [5.21, 6.91, 25.33], [7.81, 6.04, 25.33], [6.94, 7.78, 23.23], [6.08, 5.18, 23.23], [7.81, 6.07, 21.11], [5.24, 6.92, 21.12], [7.72, 1.7, 18.97], [6.97, 7.7, 18.83], [0.88, 2.58, 29.48], [6.94, 3.45, 29.48], [7.81, 1.71, 27.47], [0.01, 4.31, 27.4], [6.94, 3.45, 25.33], [0.88, 2.58, 25.33], [0.01, 4.31, 23.24], [7.81, 1.71, 23.21], [0.87, 2.55, 21.11], [6.95, 3.44, 21.13], [0.97, 6.93, 18.97], [0.01, 4.31, 19.09], [6.07, 0.85, 29.48], [3.48, 1.72, 29.48], [4.34, 8.64, 27.47], [5.21, 2.58, 27.4], [3.48, 1.71, 25.33], [6.07, 0.85, 25.33], [5.21, 2.58, 23.24], [4.34, 8.64, 23.21], [6.08, 0.83, 21.09], [3.44, 1.71, 21.12], [6.11, 5.11, 19.08], [5.14, 2.56, 19.1]], "relaxed_positions_A": [[1.44, 1.45, 6.52], [8.66, 8.66, 8.52], [1.44, 1.45, 10.57], [0.01, 0.0, 12.69], [1.6, 1.32, 14.74], [0.01, 8.65, 16.79], [1.44, 4.33, 6.52], [8.66, 2.89, 8.52], [1.44, 4.33, 10.57], [0.03, 2.87, 12.59], [1.42, 4.21, 14.58], [0.55, 2.9, 16.87], [1.44, 7.22, 6.52], [8.66, 5.77, 8.52], [1.44, 7.22, 10.57], [8.63, 5.8, 12.59], [1.28, 7.05, 14.74], [8.13, 5.74, 16.86], [4.33, 1.45, 6.52], [2.89, 8.66, 8.52], [4.33, 1.45, 10.57], [2.85, 8.65, 12.58], [4.48, 1.4, 14.53], [2.84, 8.13, 16.79], [4.33, 4.33, 6.52], [2.89, 2.89, 8.52], [4.33, 4.33, 10.57], [2.94, 2.86, 12.63], [4.33, 4.32, 14.85], [3.45, 2.3, 16.86], [4.33, 7.22, 6.52], [2.89, 5.77, 8.52], [4.33, 7.22, 10.57], [2.85, 5.73, 12.63], [4.2, 7.26, 14.54], [2.43, 5.29, 16.85], [7.21, 1.45, 6.52], [5.77, 8.66, 8.52], [7.22, 1.45, 10.57], [5.82, 0.01, 12.58], [7.4, 1.61, 14.75], [5.84, 0.49, 16.78], [7.21, 4.33, 6.52], [5.77, 2.89, 8.52], [7.22, 4.33, 10.57], [5.81, 2.93, 12.63], [7.23, 4.45, 14.58], [6.24, 3.35, 16.85], [7.21, 7.22, 6.52], [5.77, 5.77, 8.52], [7.22, 7.22, 10.57], [5.72, 5.8, 12.63], [7.08, 7.33, 14.73], [5.23, 6.32, 16.84], [2.61, 7.78, 29.52], [0.01, 8.65, 29.52], [0.88, 6.92, 27.5], [1.74, 0.85, 27.43], [0.01, 8.65, 25.37], [2.61, 7.78, 25.37], [1.74, 0.85, 23.26], [0.88, 6.92, 23.22], [2.61, 7.8, 21.12], [0.01, 8.65, 21.08], [2.57, 3.52, 19.08], [1.72, 0.93, 18.82], [4.34, 4.32, 29.52], [1.74, 5.19, 29.52], [2.61, 3.45, 27.5], [3.48, 6.05, 27.43], [1.75, 5.18, 25.37], [4.34, 4.32, 25.37], [3.47, 6.05, 23.27], [2.61, 3.45, 23.23], [4.34, 4.32, 21.16], [1.74, 5.19, 21.15], [4.34, 8.65, 19.04], [3.55, 6.07, 19.1], [7.81, 6.05, 29.52], [5.21, 6.92, 29.52], [6.08, 5.18, 27.5], [6.94, 7.78, 27.43], [5.21, 6.92, 25.37], [7.81, 6.05, 25.37], [6.94, 7.78, 23.26], [6.08, 5.19, 23.23], [7.81, 6.07, 21.14], [5.24, 6.92, 21.14], [7.73, 1.7, 18.98], [6.96, 7.7, 18.82], [0.88, 2.59, 29.52], [6.94, 3.45, 29.52], [7.81, 1.72, 27.5], [0.01, 4.32, 27.43], [6.94, 3.45, 25.37], [0.88, 2.59, 25.37], [0.01, 4.32, 23.27], [7.81, 1.71, 23.22], [0.87, 2.56, 21.14], [6.95, 3.45, 21.15], [0.96, 6.93, 18.98], [0.01, 4.32, 19.09], [6.07, 0.86, 29.52], [3.48, 1.72, 29.52], [4.34, 8.65, 27.5], [5.21, 2.59, 27.43], [3.48, 1.72, 25.37], [6.07, 0.85, 25.37], [5.21, 2.58, 23.27], [4.34, 8.65, 23.22], [6.08, 0.83, 21.12], [3.44, 1.72, 21.14], [6.12, 5.12, 19.07], [5.14, 2.57, 19.11]], "largest_force_eV_per_A": 0.025}, "run_times": ["structure search with the learned potential PET-MAD and D3 (114 atoms): 122 s on 16 vCPUs (AMD EPYC).", "r²SCAN+rVV10 relaxation of a slab in our DFT code, 5 runs (54 to 114 atoms): 21 to 119 s each on 16 vCPUs (AMD EPYC).", "r²SCAN+rVV10 single point of a slab in our DFT code, 5 runs (54 to 114 atoms): 14 to 204 s each on 16 vCPUs (AMD EPYC, Intel Xeon)."]}